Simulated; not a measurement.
{"material": "amorphous Zr₆₂Si₃₈", "nominal_atomic_percent": {"Si": 38.0, "Zr": 62.0}, "how_its_cells_were_made": "The learned potential PET-MAD-S 1.6 cooled 6 melts of about 100 atoms (starting temperature 2500 to 2800 K) at 28 to 31 K/ps, with its pressure corrected to DFT's, to 45% of their starting temperature, and then to 300 K in a few ps. VASP, in r²SCAN at one k-point, without spin, then relaxed each glass's atoms and volume at 0 K. So fast a quench leaves more disorder than a real glass has, and the composition may really crystallise or unmix.", "cells": 6, "density": {"method": "The volume that VASP's r²SCAN gave after the learned potential's quench.", "known_error": "Against 31 measured amorphous metals it was 3% high on average, and its root-mean-square error in a change was 9%.", "g_per_cm3": 5.69}, "resistivity": {"method": "Calculated by the Kubo–Greenwood formula, in r²SCAN without spin, by our plane-wave PAW DFT code, at 500 eV on a shifted 3×3×3 mesh. The formula's delta function is broadened to a half-width of 0.1 eV at 1/e of its height. The cells' conductivities are averaged over the axes and then over the cells. The structure is VASP's relaxed one, with no thermal motion, so the temperature enters only by the Fermi function. Spin–orbit coupling, localisation beyond the cell, and a real sample's impurities, voids and surfaces are left out.", "known_error": "It narrowly missed our bar on 93 measured amorphous metals with under 40% of Mn, Fe and Co. It was about 10% low on average, and the root-mean-square error of the logarithm was 26% (32% among films), against 53% for one constant. By a split made afterwards, the 71 that are based on transition metals give 21% against 28%, with 83% of clearly different pairs in the right order, where our bar is 85%. All ten that measure over 300 µΩ cm came out at 0.4 to 0.7 of that. Only one of the 93 held nitrogen, and none was a boride or phosphide of an early transition metal.", "numerical_tests": "In tests on other cells, a 4×4×4 mesh moved seven resistivities by −2 to +7%. In PBEsol, 200 atoms moved three glasses' by about 1%, and raised a better conductor's by 19%. Our own sum on VASP's matrix elements agreed within 3% in three cells, in r²SCAN and PBEsol.", "cautions": ["Some of these results are doubtful; see the notes after them."], "at_300_k_microohm_cm": 219.0, "its_standard_error_over_the_cells": 6.0, "by_cell_microohm_cm": {"1": 223.0, "2": 225.0, "3": 248.0, "4": 205.0, "5": 210.0, "6": 209.0}, "at_other_broadenings_microohm_cm": {"0.05 eV": 229.0, "0.2 eV": 210.0, "0.4 eV": 203.0}, "notes_on_the_results": {"cautions": ["In cells 1 and 3, the program found no broadening at which the conductivity is level at 300 K.", "The ten checked alloys that were calculated at over 200 µΩ cm came out at 0.5 to 1.4 of their measured values, and mostly too low."]}}, "thermal_conductivity": {"method": "The electrons' part is from the same Kubo–Greenwood sums, in r²SCAN without spin, by our plane-wave PAW DFT code. The vibrations' part is by the harmonic theory of Allen and Feldman, in r²SCAN without spin, by our plane-wave PAW DFT code. That relaxed the atoms of cells 1 and 2 again, and found the force constants by perturbation theory, at 500 eV and Γ with the levels smeared by 0.2 eV. They were interpolated to 4×4×4 wavevectors, and the theory's delta function was given a standard deviation of 0.58 to 0.59 meV. The structure is frozen at every temperature. Anharmonicity and the long free paths of sound waves are left out.", "known_error": "It failed our check on 17 totals from laboratories, with a root-mean-square error of the logarithm of 44%, against 42% for a guess from one resistivity for all. Without one paper's three Fe–Sn films, whose values are indirect, those are 27 and 39%. By a split made afterwards, the seven non-magnetic ones, all bulk glasses of Zr or Pd, give 9 and 15%, but are too few to judge by. The electrons' part has the resistivity's error. In five non-magnetic glasses the vibrations' part was 0.4 to 0.8 of what the measured total leaves after the Wiedemann–Franz law. Only room temperature was compared.", "total_at_300_k_w_per_m_k": 3.89, "electrons_part_at_300_k_w_per_m_k": 3.39, "their_lorenz_number_v2_per_k2": 2.48e-08, "vibrations_part_at_300_k_w_per_m_k": 0.49, "total_by_temperature_w_per_m_k": {"100 K": 1.51, "150 K": 2.13, "200 K": 2.73, "250 K": 3.31, "300 K": 3.89, "400 K": 5.05, "500 K": 6.22, "600 K": 7.41}}, "thermopower": {"method": "The same Kubo–Greenwood sums, in r²SCAN without spin, by our plane-wave PAW DFT code.", "known_error": "It isn't converged in the mesh or the broadening, and halving or doubling that flipped its sign in about a third of 270 alloys. In three papers' nine glasses, eight of them based on Ca or Ga, its sign was right, and its root-mean-square error was 4 µV/K, against 6 for guessing zero. It didn't follow their changes with composition.", "at_300_k_microvolt_per_k": 1.3, "its_standard_error_over_the_cells": 2.0, "at_other_broadenings_microvolt_per_k": {"0.05 eV": 2.8, "0.2 eV": 0.2}}, "density_of_states": {"method": "Our sums over the same levels, in r²SCAN without spin, by our plane-wave PAW DFT code, each broadened by exp(−x²/s²) with s = 0.15 eV, and counting both spins.", "known_error": "It wasn't checked against measurements. A measured Sommerfeld coefficient is larger than the bare one, by the electrons' coupling to vibrations and spins.", "at_the_fermi_level_per_ev_and_atom": 0.66, "bare_sommerfeld_coefficient_mj_per_k2_and_mole_of_atoms": 1.6, "by_depth_below_the_fermi_level_per_ev_and_atom": {"0.5 eV": 0.84, "1 eV": 0.87, "1.5 eV": 0.68, "2 eV": 0.75, "2.5 eV": 0.83, "3 eV": 0.67, "3.5 eV": 0.5, "4 eV": 0.44, "4.5 eV": 0.41, "5 eV": 0.13, "5.5 eV": 0.0, "6 eV": 0.0, "6.5 eV": 0.06, "7 eV": 0.23, "7.5 eV": 0.15, "8 eV": 0.36}}, "thermodynamics": {"method": "Our harmonic sums over the modes of cells 1 and 2, in r²SCAN without spin, by our plane-wave PAW DFT code, at constant volume and with no part for electrons or spins.", "known_error": "They weren't checked against measurements. They leave out anharmonicity, expansion, the glass transition and the configurational entropy.", "heat_capacity_j_per_g_k": {"100 K": 0.202, "150 K": 0.269, "200 K": 0.305, "250 K": 0.326, "300 K": 0.338, "400 K": 0.352, "500 K": 0.358, "600 K": 0.362}, "vibrational_entropy_at_300_k_j_per_k_and_mole_of_atoms": 30.1, "zero_point_energy_mev_per_atom": 37.8}, "run_times": ["r²SCAN ground state and Kubo–Greenwood sums in our DFT code, 6 runs (100 atoms): 181 to 211 s each on 16 vCPUs (AMD EPYC).", "r²SCAN relaxation, perturbation theory and Allen–Feldman sums in our DFT code, 2 runs (100 atoms): 2,121 to 2,230 s each on 16 vCPUs (AMD EPYC)."]}